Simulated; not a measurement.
{"formula": "Sc2S3", "space_group": "Fddd", "property": "point defect", "of": {"defect": "Al on Sc's site", "site": ["Sc", "16g", 0.125, 0.125, 0.0414]}, "method": {"name": "HSE06 supercell at one k-point, with the atoms held where r²SCAN left them after a search in PBEsol, and corrected for its size", "program": "VASP 6.6.1, with our DFT code for the band gap and the permittivities, and pydefect 0.10.1 for the correction", "known_error": "This sort of defect wasn't checked systematically, but donors' levels deeper than 0.1 eV were 0.3 eV from measured ones on average, and anion vacancies' 0.5 eV."}, "notes": ["An electron that might trap itself beside it wasn't sought. This Al has no valence electron left to give once the defect's charge is 0, so at +2 the further holes are on the host's atoms, some of which may have formed a new bond. Only the nearest neighbours are listed, so longer bonds may be left out.", "The remaining notes are on the crystal's structure and ground state.", "The gap in r²SCAN is typically 20 to 30% too narrow, by our tests."], "caution": "Some of these results are doubtful; see the notes after them.", "structure": {"origin_choice": 2, "cell": {"a": 7.414, "b": 10.418, "c": 22.121}, "sites": [["Sc", "16g", 0.125, 0.125, 0.0414], ["Sc", "16g", 0.125, 0.125, 0.3775], ["S", "16e", 0.3654, 0.125, 0.125], ["S", "32h", 0.1166, 0.3702, 0.2056]], "relaxed_in": "r²SCAN", "starting_structure": "a calculated one from the Materials Project"}, "values": {"host_band_gap_eV": 1.99, "stable_charges": null, "transition_levels": [{"charges": "+2/0", "above_valence_band_eV": null, "below_conduction_band_eV": null}]}, "ground_state": {"method": "r²SCAN", "program": "our DFT code", "energy_above_hull_meV_per_atom": 0, "magnetic_order": "none"}, "notes_on_the_results": {"notes": ["Charges from +2 to −2 were calculated, in a supercell of 60 atoms whose images lie 10.4 Å apart. There, at one mean-value k-point, away from Γ, VASP relaxed 16 defect structures with PBEsol, and then, with r²SCAN, the best at each charge that the defect held. A relaxation stops, often at its first step in the second functional, once it is predicted to gain under 4 meV more in the first or 8 meV in the second, and that gain is counted. One that runs out of steps may have up to 50 meV left. The size correction (after Kumagai and Oba) uses a static permittivity of 19 to 20 by axis. Of two sites it is on the one that is lowest at a charge of 0, by 0.21 eV in PBEsol. Its other charges were started only there, and on another site its levels may differ.", "VASP then ran HSE06 on two of the defect's structures and on the perfect cell, with the atoms held. Those are the states that were stable in r²SCAN or might become so, and the hybrid hasn't tested any other charge. The valence-band top is the perfect cell's highest level, moved by r²SCAN's step from its k-point to the true top, and the gap of 2.0 eV is HSE06's by our DFT code.", "As the Fermi level rises through the gap, the defect's charge seems to go from +2 to 0. (+2/0) isn't settled: at a charge of +1, its electron might trap itself in so polar a crystal, and no distortion that would trap it was calculated. Whatever that state's energy, the charges +2 and 0 cross 0.04 eV above the valence-band top and 1.95 eV below the conduction-band bottom. The charge of 0 may not be stable at all, since the state at a charge of +1 may lie lower. No negative state was found to be stable in the gap.", "Counting from the valence-band top, the study from r²SCAN's energies, in the same gap, has no level in the gap.", "At a charge of 0, it has 6 S at 2.39 to 2.62 Å, where Sc had 6 S at 2.56 to 2.61 Å. At a charge of +2, it has 4 S at 2.22 to 2.31 Å, where Sc had 6 S at 2.56 to 2.61 Å (of which 2 S are now 2.92 to 3.52 Å away), and lies 0.9 Å off the site, and one S atom has moved 1.0 Å towards the defect's site."]}, "run_times": {"this_property": ["Our DFT code, r²SCAN single point (20 atoms, 24 k-points): 10 s on 4 vCPUs (AMD EPYC).", "Our DFT code, HSE06 single point (20 atoms, 48 k-points): 1.7 min on 32 vCPUs (AMD EPYC).", "Our DFT code, r²SCAN single point with band energies (20 atoms, 63 k-points, bands at 4 k-points): 13 s on 4 vCPUs (AMD EPYC).", "Our DFT code, r²SCAN DFPT Γ-point phonons, permittivity and Born charges with their ground state (20 atoms, 48 k-points, further k-points of its own for the field's response): 70 s on 16 vCPUs (AMD EPYC).", "pydefect, finite-size charge corrections, 21 runs: 2 to 6 s each on 4 vCPUs (AMD EPYC), summing to 61 s.", "Its runs, timed or not, include those on the perfect crystal, and the semilocal search for the defect's structures."]}}